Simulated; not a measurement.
{"formula": "PdPt2Se4", "space_group": "Fd-3m", "property": "electric field gradients and quadrupole couplings", "method": {"name": "r²SCAN", "program": "dft", "known_error": "In our tests on 74 crystals, 83 quadrupole couplings of various elements lay typically 10% from the measured ones, and within 25% four times in five, though small ones can be far off."}, "notes": ["The gradients are for atoms at rest. Vzz is the tensor's principal value of largest size.", "Spin–orbit coupling is left out, which can move the gradients at and beside Pt. In our tests it moved some heavy elements' by next to nothing, and Bi's in Bi₂Se₃ by over half."], "structure": {"origin_choice": 2, "cell": {"a": 10.554}, "sites": [["Pd", "8a", 0.125, 0.125, 0.125], ["Pt", "16d", 0.5, 0.5, 0.5], ["Se", "32e", 0.2611, 0.2611, 0.2611]], "relaxed_in": "r²SCAN", "starting_structure": "a calculated one from the Alexandria database"}, "values": {"sites": {"Pd": {"Vzz_1e21_V_per_m2": 0.0}, "Pt": {"Vzz_1e21_V_per_m2": null}, "Se": {"Vzz_1e21_V_per_m2": -3.01, "asymmetry": 0.0, "Vzz_axis": "along ⟨111⟩ (towards a neighbouring Pd)"}}}, "ground_state": {"method": "r²SCAN", "program": "dft", "energy_above_hull_meV_per_atom": 21, "magnetic_order": "none"}, "notes_on_the_results": {"notes": ["In 10²¹ V/m², Vzz comes out as −8.66 (asymmetry 0.00) at Pt. That isn't given as a value, since it's what is left of large parts that cancel, on which our codes have disagreed.", "Among the atoms of Se, Vzz lies along 4 different directions.", "By Löwdin's projections, Se's p orbital along the axis of Vzz holds 1.48 electrons, and the two across it 1.43 each on average. These counts move charge from anions to cations, so they compare only between sites with like neighbours, and to about 0.03 electron. In our tests an imbalance of under 0.2 electron followed the gradient poorly."]}, "run_times": {"this_property": ["r²SCAN single point with electric field gradients, 2 runs (14 atoms): 19 s (7×7×7 k-mesh) and 21 s (9×9×9 k-mesh) on 4 vCPUs (AMD EPYC).", "r²SCAN single point (14 atoms, 7×7×7 k-mesh): 19 s on 4 vCPUs (AMD EPYC).", "Together these used 3.9 vCPU-minutes."]}}